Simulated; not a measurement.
{"title": "The resistivity that dilute Ga adds to CoSi", "method": "Plane-wave PAW DFT in our DFT code, at 570 eV with a Fermi–Dirac smearing of 0.1 eV. In a small cell of 64 sites, r²SCAN relaxed each defect from one or more shaken starts with no symmetry, and the lowest end was searched for lower electronic and magnetic states in each functional but LAK, which is run without spin, and only where r²SCAN finds no moment. A moment that gains under 0.01 eV is dropped. That form, and up to two within 0.2 eV of it, were then relaxed with their symmetry held in a large cell of 216 sites at the crystal's own lattice, which chose between them. The resistivity is that of a lone defect in the infinite metal, to all orders in the large cell's self-consistent potential (on 5×5×5 k-points), and is averaged over its equivalent sites and orientations. One at.% is one defect for each 100 of the crystal's atoms. The final runs, which give the resistivities, moments and energies (but for those of the next lowest ends), have a smearing of 0.03 eV instead, unless a doubt says otherwise. They start from the structures and moments that were found with 0.1 eV, and have no spin where there were no moments. PBEsol, RPBE and LAK take the same structure, scaled to their own volume of the crystal. It's the cold, dilute limit, with no phonons, clusters or Kondo effect, and with no spin–orbit coupling unless that is named.", "our tests": "In our r²SCAN tests on about ten symmetric defects in six good metals, a denser mesh or a smearing of 0.04 eV changed the resistivity by at most 2%, and a cell of half the size by at most 4% (or 5% for one very weak scatterer). On 28 impurities' places, about twice as many fresh starts of the same kinds found nothing lower by more than about 0.01 eV, but other kinds of start often did. The functionals' spread is no bound on the error. In the cases that have a smearing of 0.03 eV and a denser mesh, one or three fewer divisions changed about 1,000 resistivities with no moment by a median 0.1%, and none by over 10%. Of those with a moment, they changed 2 of 164 in compounds by over 10%, and 8 of 57 in elements. In nonmagnetic hosts they changed the cells' moments by a median 6%, and about one in six by over 20%. The lab check had a smearing of 0.1 eV. Where H, B, C, N, O, F, P, S, Cl or Ar stands for a host atom, it was also searched from farther off that site. That found a lower form or pair at about one site in five, as their records say. Other guests had that search only in a few roomy hosts. About 600 of the searched sites also had a wider search in VASP, which led to a still lower form or pair at about 4% of them, so some of the rest probably have one too.", "lab check": "This method passed its lab check on elemental metals. The main method differed from the measured residual resistivities of 67 solutes and vacancies, in 12 elemental metals, by 30% on average, where our limit for passing is 35%. The 6 vacancies were off by a factor of 1.6 on average (5 too high), and the 12 solutes in cobalt by a factor of 1.6 on average (11 too low). The worst was a magnetic solute, too low by a factor of 4.9 in r²SCAN, but within a quarter in three other functionals. The main method differed from 6 less certain values, among them Ru's only two, by a factor of 2.3 on average. We found no measurement for Rh, Ir or a compound.", "host": {"formula": "CoSi", "structure": "B20", "space group": "P2_13 (198)", "a, b and c in r²SCAN, Å": [4.383, 4.383, 4.383]}, "defects": [{"defect": "Ga on the Co site", "the added resistivity in the dilute limit, in µΩ·cm per at.%, as a mean over directions": {"r²SCAN": 1620.0, "PBEsol": 1310.0, "RPBE": 1260.0, "LAK": 2070.0}, "the methods' range, as % of their mean": 52, "that resistivity from the small cell, in r²SCAN": {"relaxed": 2950.0, "with the host's atoms left on their sites": 3230.0}, "the relaxed defect, in r²SCAN": {"nearest atoms' distances from it, Å (and those of their sites in the perfect crystal)": ["1 Si at 2.46 (2.36)", "3 Si at 2.49 (2.34)", "3 Si at 2.55 (2.35)", "3 Co at 2.56 (2.67)", "3 Co at 2.67 (2.74)"], "largest move of a host atom, Å": 0.2, "distance from the site's middle, Å": 0.07, "swelling of the crystal at a fixed number of sites, Å³, from the stress": 7.2, "Bader charge, e": 0.37, "host atoms' median Bader charges, e": {"Co": -0.53, "Si": 0.52}}, "search": {"starts": 1}, "doubts": ["Some of these results are doubtful; see the notes after them."], "notes_on_the_results": {"doubts": ["Defects add very much in this crystal, as they do in semimetals. The value is only the slope at vanishing concentration, with the pure, cold crystal's Fermi level. A whole at.% would shift and blur the bands, and may add far less, as it may at room temperature.", "The small cell's value is 82% higher, so the large one's may not have converged.", "Its r²SCAN energy of formation is about 0.5 eV lower than in the small cell, and so may not have converged.", "In r²SCAN, PBEsol, RPBE and LAK the program warns that the defect's disturbance fills the supercell."]}}, {"defect": "Ga on the Si site", "the added resistivity in the dilute limit, in µΩ·cm per at.%, as a mean over directions": {"r²SCAN": 67.9, "PBEsol": 52.1, "RPBE": 54.4, "LAK": 99.0}, "the methods' range, as % of their mean": 69, "that resistivity from the small cell, in r²SCAN": {"relaxed": 76.8, "with the host's atoms left on their sites": 54.8}, "the relaxed defect, in r²SCAN": {"nearest atoms' distances from it, Å (and those of their sites in the perfect crystal)": ["1 Co at 2.36 (2.30)", "3 Co at 2.37 (2.31)", "3 Co at 2.46 (2.40)", "3 Si at 2.70 (2.71)", "3 Si at 2.71 (2.72)"], "largest move of a host atom, Å": 0.07, "swelling of the crystal at a fixed number of sites, Å³, from the stress": 3.1, "Bader charge, e": 0.43, "host atoms' median Bader charges, e": {"Co": -0.52, "Si": 0.52}}, "search": {"starts": 1}, "doubts": ["Some of these results are doubtful; see the notes after them."], "notes_on_the_results": {"doubts": ["Defects add very much in this crystal, as they do in semimetals. The value is only the slope at vanishing concentration, with the pure, cold crystal's Fermi level. A whole at.% would shift and blur the bands, and may add far less, as it may at room temperature."]}}], "where it sits": {"about": "Each place's energy over the lowest one's, in eV, with any host atom that it replaces returned to the crystal. Vibrations are left out, and this doesn't say how much dissolves. The energies depend on the host's chemical potentials, and are given at the two outer bounds, where one of its own point defects costs nothing. A compound that forms a second phase first can stop an eV or more short of either. A functional is left out if those defects lack it, or if in it they would form by themselves. A place that is lowest at both bounds is lowest at any composition, and otherwise these don't settle it.", "at the bound that is rich in Co": {"on the Co site": {"r²SCAN": 3.77, "PBEsol": 4.2, "RPBE": 3.75}, "on the Si site": {"r²SCAN": 0.0, "PBEsol": 0.0, "RPBE": 0.0}}, "at the bound that is rich in Si": {"on the Co site": {"r²SCAN": 0.52, "PBEsol": 0.19, "RPBE": 0.37}, "on the Si site": {"r²SCAN": 0.0, "PBEsol": 0.0, "RPBE": 0.0}}, "halfway between those": {"on the Co site": {"r²SCAN": 2.14, "PBEsol": 2.19, "RPBE": 2.06}, "on the Si site": {"r²SCAN": 0.0, "PBEsol": 0.0, "RPBE": 0.0}}}, "series": ["The resistivity of Ga in place of an atom in conductors for wiring (those whose own defects typically add over 60 µΩ·cm per at.%)", "The resistivity of foreign atoms on the Co site of CoSi", "The resistivity of foreign atoms on the Si site of CoSi"], "structures, in r²SCAN": {"crystal": {"primitive vectors, Å": [[4.3829, 0.0, 0.0], [0.0, 4.3829, 0.0], [0.0, 0.0, 4.3829]], "atoms, Å": ["Co 0.6382 0.6382 0.6382", "Co 1.5533 3.7447 2.8296", "Co 3.7447 2.8296 1.5533", "Co 2.8296 1.5533 3.7447", "Si 3.6974 3.6974 3.6974", "Si 2.877 0.6855 1.5059", "Si 0.6855 1.5059 2.877", "Si 1.5059 2.877 0.6855"], "supercell, in primitive vectors": [[3, 0, 0], [0, 3, 0], [0, 0, 3]]}, "Ga on the Co site": {"place in the crystal, Å": [0.638, 0.638, 0.638], "nearest atoms, from there": ["Ga 0.041 0.041 0.041", "Si -1.379 -1.379 -1.379", "Si 0.056 0.9 -2.296", "Si 0.9 -2.296 0.056", "Si -2.296 0.056 0.9", "Co 2.108 0.905 -1.201", "Co 0.905 -1.201 2.108", "Co -1.201 2.108 0.905", "Si 2.418 0.049 0.956", "Si 0.049 0.956 2.418", "Si 0.956 2.418 0.049", "Co 0.88 -1.263 -2.128", "Co -2.128 0.88 -1.263", "Co -1.263 -2.128 0.88", "Si 3.056 -1.329 -1.314", "Si -1.314 3.056 -1.329", "Si -1.329 -1.314 3.056", "Co 0.914 3.113 -2.199", "Co 3.113 -2.199 0.914", "Co -2.199 0.914 3.113", "Co 0.911 3.126 2.223", "Co 3.126 2.223 0.911", "Co 2.223 0.911 3.126", "Si 0.037 -3.536 -2.149", "Si -2.149 0.037 -3.536", "Si -3.536 -2.149 0.037"]}, "Ga on the Si site": {"place in the crystal, Å": [3.697, 3.697, 3.697], "nearest atoms, from there": ["Ga -0.004 -0.004 -0.004", "Co 1.356 1.356 1.356", "Co -2.204 0.046 -0.896", "Co 0.046 -0.896 -2.204", "Co -0.896 -2.204 0.046", "Co 0.056 -0.888 2.293", "Co -0.888 2.293 0.056", "Co 2.293 0.056 -0.888", "Si -2.185 -0.826 1.36", "Si -0.826 1.36 -2.185", "Si 1.36 -2.185 -0.826", "Si -0.809 1.375 2.189", "Si 2.189 -0.809 1.375", "Si 1.375 2.189 -0.809", "Co -3.057 1.323 1.324", "Co 1.324 -3.057 1.323", "Co 1.323 1.324 -3.057", "Si -0.821 -3.015 2.194", "Si -3.015 2.194 -0.821", "Si 2.194 -0.821 -3.015", "Si -0.824 -3.02 -2.196", "Si -3.02 -2.196 -0.824", "Si -2.196 -0.824 -3.02", "Co -2.14 0.048 3.512", "Co 0.048 3.512 -2.14", "Co 3.512 -2.14 0.048"]}}, "run_times": ["r²SCAN relaxation of the perfect crystal in our DFT code (8 atoms): 13 s on 8 vCPUs (AMD EPYC).", "r²SCAN relaxations from several starts, without symmetry, in our DFT code, 2 runs (64 atoms): 667 to 1,269 s each on 16 vCPUs (AMD EPYC, Intel Xeon).", "r²SCAN search for lower electronic states in our DFT code, 2 runs (64 atoms): 469 to 783 s each on 16 vCPUs (AMD EPYC, Intel Xeon).", "PBEsol stresses of the perfect crystal, for its volume, in our DFT code (8 atoms): 18 s on 8 vCPUs (AMD EPYC).", "PBEsol search for lower electronic states in our DFT code, 2 runs (64 atoms): 121 to 142 s each on 16 vCPUs (AMD EPYC).", "RPBE stresses of the perfect crystal, for its volume, in our DFT code (8 atoms): 19 s on 8 vCPUs (AMD EPYC).", "RPBE search for lower electronic states in our DFT code, 2 runs (64 atoms): 198 to 204 s each on 16 vCPUs (Intel Xeon).", "r²SCAN relaxation in our DFT code, 2 runs (216 atoms): 335 to 563 s each on 16 vCPUs (AMD EPYC 9755, Intel Xeon 6975P-C).", "r²SCAN residual resistivity in our DFT code, 8 runs (64 to 216 atoms): 13 to 51 s each on one H100.", "r²SCAN single point on the perfect supercell in our DFT code, 2 runs (64 to 216 atoms): 18 to 170 s each on 16 vCPUs (Intel Xeon).", "r²SCAN single point on the perfect supercell in our DFT code (216 atoms): 10 s on one H100.", "PBEsol residual resistivity in our DFT code, 4 runs (216 atoms): 27 to 66 s each on one H100.", "PBEsol single point on the perfect supercell in our DFT code (216 atoms): 205 s on 16 vCPUs (Intel Xeon).", "PBEsol single point on the perfect supercell in our DFT code (216 atoms): 46 s on one H100.", "RPBE residual resistivity in our DFT code, 4 runs (216 atoms): 29 to 71 s each on one H100.", "RPBE single point on the perfect supercell in our DFT code (216 atoms): 93 s on 16 vCPUs (Intel Xeon).", "RPBE single point on the perfect supercell in our DFT code (216 atoms): 13 s on one H100.", "LAK stresses of the perfect crystal, for its volume, in our DFT code (8 atoms): 24 s on 8 vCPUs (AMD EPYC).", "LAK residual resistivity in our DFT code, 4 runs (216 atoms): 41 to 78 s each on one H100.", "r²SCAN stresses of the perfect crystal, for its volume, in our DFT code (8 atoms): 35 s on 8 vCPUs (AMD EPYC)."]}